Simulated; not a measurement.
{"material": "amorphous B₀.₉Al₀.₁O₁.₅ on monolayer MoS₂", "family": "amorphous insulators on monolayer channels", "design": {"channel": "MoS2", "host": "B", "guest": "Al", "share": 0.1, "nitrogen": 0}, "what": "one periodic stack of amorphous B₀.₉Al₀.₁O₁.₅ and monolayer MoS₂, with two interfaces", "formula": "Al6Mo12B52H8O91S24", "method": "A stack is periodic, with one perfect trigonal prismatic sheet of 12 formula units between the two faces of a film of the insulator. The film was melted and quenched alone by the learned potential PET-MAD, with every mass set to 25 u, and four hydrogens on each face, which extra anions balance (two H₂O in an oxide). Restraints kept it within 21 Å, the anions apart, and each hydrogen on an anion near its face. That potential, with D3's dispersion, laid the sheet on the film and set the stack's height. Then r²SCAN+rVV10 relaxed its atoms for up to about eight steps at Γ, and r²SCAN at one other k-point lined up the sheet and the film's middle by the potentials at their atoms. The insulator's edges are medians over 6 cells of the glass alone, which PET-MAD quenched and r²SCAN relaxed. They are from PBE0 with 1/ε∞ of exact exchange, in one snapshot of PET-MAD's zero-point and 300 K vibrations. The sheet is cut from the 2H crystal, as r²SCAN+rVV10 relaxes that. Its edges are the free sheet's in HSE06, each moved as spin–orbit coupling moves r²SCAN's. The code is our DFT code, but for the crystal, the spin–orbit shifts and the glass's ε∞, which are VASP's.", "check_against_measurements": {"summary": "This method failed its check, against 20 barriers for holes by photoemission on MoS₂ and WS₂ of one or more layers. A change of insulator was 1.31 eV off (root mean square), where 0.5 was allowed and predicting no change gives 1.28. The values were 1.0 eV off, and the worst, one each of TiO₂ and ZnO, 2.5 eV. Three changes of channel on silica were 0.95 eV off, against 0.57. Six conduction edges by internal photoemission were from 0.4 eV too low to 1.4 eV too high. These figures are from before hydrogen was tethered to the anions in the melt. The channel's gap, which the barrier for electrons subtracts, is unchecked, as are the density, the permittivity and the bonds.", "properties": {}}, "caveats": ["The barriers rest on the dipoles of the film's faces, which the potential and the assumed amount of hydrogen set, and the standard errors leave that out. The potential feels no long-range field, and nothing keeps a film unpolarised. So a stack's barriers are for the film's middle, between faces whose own can differ by 2 eV. An insulator that is grown on a sheet may meet it quite differently, and its screening of the sheet's gap isn't included.", "A stack has a gap if r²SCAN gives it over 0.3 eV at its one k-point. The others are averaged in, and the mean is unsound if they are the majority.", "By our own rule, a cell is partly crystallised if its cations' strongest Bragg peak is over half a perfect crystal's. Glassy ones have 0.15 to 0.4 of it, and some lie between.", "The hybrid's gaps of these glasses can miss those of real films by about 2 eV either way. Silica's is 9.9 eV against a measured 8.9 (Afanas'ev and Stesmans, 2000).", "The quick quench leaves defects in some films, such as molecules of water, or silicon with under four anions."], "this_stack": {"electron_barrier_ev": 4.683, "hole_barrier_ev": 3.261, "r2scan_gap_at_one_k_point_ev": 2.107}, "mean_of_all_stacks": {"electron_barrier_ev": 3.479, "hole_barrier_ev": 4.465, "percent_with_a_gap": 100.0}, "partly_crystallised": false, "strongest_bragg_peak_of_the_cations": 0.212, "closest_pair_across_without_hydrogen": {"atoms": "S–Al", "angstrom": 2.51}, "hydrogens_on_no_anion": 0, "oxygens_with_two_or_more_hydrogens": 2, "quench_ps": 14.4, "structure_from_learned_potential": {"lattice_angstrom": [[11.0, 0.0, 0.0], [-5.5, 9.526, 0.0], [0.0, 0.0, 28.508]], "sites_fractional": [["Mo", 0.1553, 0.6352, 0.0507], ["S", 0.8219, 0.301, 0.9964], ["S", 0.824, 0.3028, 0.1058], ["Mo", 0.3219, 0.968, 0.0518], ["S", 0.9898, 0.6356, 0.9962], ["S", 0.9896, 0.6353, 0.1054], ["Mo", 0.1542, 0.134, 0.0509], ["S", 0.8226, 0.8015, 0.9966], ["S", 0.8234, 0.8024, 0.1056], ["Mo", 0.3192, 0.4656, 0.0508], ["S", 0.9879, 0.1338, 0.996], ["S", 0.9878, 0.1354, 0.105], ["Mo", 0.4892, 0.8032, 0.0519], ["S", 0.1552, 0.4686, 0.9959], ["S", 0.1533, 0.468, 0.1048], ["Mo", 0.4893, 0.3021, 0.0515], ["S", 0.1559, 0.9676, 0.9968], ["S", 0.1542, 0.968, 0.1057], ["Mo", 0.6582, 0.6348, 0.0514], ["S", 0.322, 0.3007, 0.9965], ["S", 0.3209, 0.3008, 0.1056], ["Mo", 0.822, 0.968, 0.0509], ["S", 0.4893, 0.6356, 0.9974], ["S", 0.4875, 0.6311, 0.1047], ["Mo", 0.6567, 0.1353, 0.0516], ["S", 0.3237, 0.803, 0.997], ["S", 0.321, 0.8008, 0.1061], ["Mo", 0.8238, 0.4684, 0.0508], ["S", 0.4889, 0.1354, 0.9979], ["S", 0.4896, 0.1361, 0.1063], ["Mo", 0.9888, 0.801, 0.051], ["S", 0.6561, 0.4684, 0.9966], ["S", 0.6582, 0.4682, 0.1055], ["Mo", 0.9882, 0.3012, 0.0504], ["S", 0.6548, 0.9679, 0.997], ["S", 0.6572, 0.9691, 0.106], ["O", 0.8179, 0.4032, 0.7373], ["B", 0.6995, 0.1237, 0.456], ["B", 0.0175, 0.5105, 0.8443], ["O", 0.7572, 0.2659, 0.5781], ["O", 0.948, 0.4951, 0.5578], ["B", 0.4313, 0.437, 0.5022], ["B", 0.8647, 0.7387, 0.3344], ["O", 0.6967, 0.3192, 0.8952], ["B", 0.2178, 0.701, 0.7972], ["O", 0.4077, 0.699, 0.5074], ["O", 0.5927, 0.7806, 0.3567], ["B", 0.9247, 0.5599, 0.3596], ["O", 0.3834, 0.097, 0.3196], ["O", 0.1881, 0.6367, 0.7538], ["B", 0.5638, 0.2841, 0.6685], ["O", 0.5241, 0.7637, 0.2022], ["O", 0.5119, 0.0801, 0.8957], ["O", 0.5054, 0.5616, 0.4795], ["O", 0.8985, 0.1441, 0.7069], ["O", 0.942, 0.5207, 0.6679], ["O", 0.8495, 0.431, 0.38], ["O", 0.827, 0.915, 0.6834], ["B", 0.3757, 0.2246, 0.4656], ["O", 0.0025, 0.9762, 0.807], ["O", 0.5821, 0.0654, 0.485], ["B", 0.3799, 0.0723, 0.701], ["B", 0.1853, 0.348, 0.5322], ["O", 0.719, 0.3605, 0.8129], ["O", 0.8418, 0.6068, 0.3393], ["O", 0.3257, 0.8359, 0.7994], ["Al", 0.1463, 0.1901, 0.4017], ["B", 0.7597, 0.0654, 0.857], ["B", 0.2722, 0.5674, 0.3012], ["B", 0.8411, 0.0039, 0.4283], ["B", 0.3121, 0.1588, 0.3339], ["B", 0.7767, 0.6583, 0.7406], ["O", 0.156, 0.6059, 0.6317], ["B", 0.6934, 0.5318, 0.2224], ["O", 0.4917, 0.8633, 0.5946], ["B", 0.2927, 0.3727, 0.334], ["O", 0.8751, 0.3898, 0.2404], ["O", 0.2941, 0.4805, 0.1973], ["B", 0.6253, 0.7943, 0.4032], ["O", 0.4956, 0.9635, 0.3115], ["O", 0.7008, 0.3834, 0.6645], ["Al", 0.3882, 0.8005, 0.5468], ["O", 0.7348, 0.9426, 0.5812], ["B", 0.0732, 0.53, 0.6667], ["O", 0.8675, 0.1741, 0.2593], ["B", 0.1506, 0.5016, 0.7426], ["O", 0.773, 0.9058, 0.217], ["O", 0.1262, 0.37, 0.493], ["O", 0.2899, 0.0698, 0.6669], ["O", 0.7295, 0.2356, 0.4277], ["O", 0.1795, 0.0802, 0.3581], ["B", 0.9315, 0.3059, 0.2406], ["O", 0.9961, 0.7563, 0.5979], ["O", 0.0458, 0.1088, 0.2115], ["O", 0.6611, 0.0232, 0.8222], ["O", 0.0666, 0.6318, 0.358], ["Al", 0.6647, 0.0721, 0.2873], ["O", 0.0065, 0.3807, 0.8371], ["B", 0.1419, 0.2185, 0.6072], ["O", 0.75, 0.9579, 0.7569], ["B", 0.3983, 0.9193, 0.7618], ["B", 0.6484, 0.9783, 0.7771], ["O", 0.3268, 0.4083, 0.5337], ["O", 0.3348, 0.4867, 0.3051], ["O", 0.1053, 0.2721, 0.5698], ["O", 0.8856, 0.296, 0.5108], ["B", 0.0811, 0.3377, 0.81], ["O", 0.2028, 0.5583, 0.2599], ["B", 0.6504, 0.1801, 0.8942], ["B", 0.824, 0.0041, 0.7157], ["O", 0.189, 0.3326, 0.3653], ["O", 0.8899, 0.775, 0.7598], ["B", 0.7762, 0.1994, 0.6147], ["O", 0.2484, 0.1897, 0.6037], ["B", 0.0133, 0.8584, 0.569], ["O", 0.3665, 0.9509, 0.5205], ["O", 0.8239, 0.6494, 0.2219], ["O", 0.2686, 0.2244, 0.4438], ["O", 0.1061, 0.4562, 0.6985], ["O", 0.7661, 0.7617, 0.3132], ["O", 0.2063, 0.7546, 0.5539], ["B", 0.8682, 0.3583, 0.5501], ["O", 0.7673, 0.0503, 0.4541], ["Al", 0.0549, 0.6376, 0.5916], ["O", 0.6708, 0.4103, 0.2425], ["O", 0.4729, 0.2833, 0.6356], ["O", 0.5214, 0.7485, 0.4351], ["B", 0.0568, 0.9789, 0.3328], ["B", 0.7399, 0.345, 0.2584], ["O", 0.4654, 0.3343, 0.4934], ["O", 0.8665, 0.0345, 0.8563], ["B", 0.4783, 0.6704, 0.4752], ["B", 0.6275, 0.955, 0.6021], ["B", 0.7021, 0.8364, 0.3257], ["O", 0.2816, 0.657, 0.3349], ["O", 0.8046, 0.768, 0.8367], ["B", 0.7675, 0.7788, 0.6682], ["O", 0.3318, 0.9659, 0.7326], ["B", 0.2011, 0.7175, 0.3433], ["O", 0.5804, 0.5316, 0.2027], ["Al", 0.4705, 0.5914, 0.1917], ["O", 0.7142, 0.5345, 0.7649], ["O", 0.0585, 0.3491, 0.2172], ["O", 0.6765, 0.2345, 0.2869], ["B", 0.3346, 0.1802, 0.6358], ["B", 0.1887, 0.4668, 0.2245], ["B", 0.9974, 0.3494, 0.4807], ["O", 0.7288, 0.6662, 0.6975], ["O", 0.4002, 0.1135, 0.46], ["B", 0.9811, 0.0769, 0.8273], ["O", 0.3617, 0.2967, 0.3261], ["B", 0.7483, 0.4309, 0.772], ["O", 0.9875, 0.8492, 0.3515], ["O", 0.7674, 0.8655, 0.4139], ["O", 0.0728, 0.1895, 0.6494], ["O", 0.0232, 0.0226, 0.2941], ["O", 0.515, 0.1846, 0.7036], ["O", 0.9758, 0.0854, 0.4171], ["Al", 0.8946, 0.0256, 0.2586], ["B", 0.2251, 0.8804, 0.5367], ["O", 0.9049, 0.2599, 0.636], ["O", 0.0747, 0.2123, 0.8182], ["O", 0.1628, 0.4135, 0.7735], ["O", 0.9804, 0.3825, 0.4359], ["O", 0.6667, 0.072, 0.6294], ["B", 0.3825, 0.9703, 0.3238], ["O", 0.748, 0.7584, 0.6213], ["B", 0.9609, 0.1996, 0.6642], ["B", 0.6419, 0.8815, 0.2136], ["O", 0.1415, 0.6343, 0.8359], ["O", 0.256, 0.8587, 0.3394], ["B", 0.8195, 0.4332, 0.6905], ["O", 0.9084, 0.5189, 0.8619], ["O", 0.9227, 0.9093, 0.5652], ["O", 0.5327, 0.9509, 0.7518], ["O", 0.1332, 0.9252, 0.5385], ["O", 0.7465, 0.1329, 0.8944], ["O", 0.613, 0.9932, 0.2262], ["B", 0.9, 0.8394, 0.8012], ["O", 0.6873, 0.5142, 0.8688], ["B", 0.8554, 0.3499, 0.4147], ["B", 0.7599, 0.4194, 0.8585], ["O", 0.7458, 0.9646, 0.3049], ["B", 0.8011, 0.8691, 0.5897], ["B", 0.4555, 0.0547, 0.487], ["H", 0.513, 0.9545, 0.2227], ["H", 0.8173, 0.7302, 0.2122], ["H", 0.1289, 0.1167, 0.2256], ["H", 0.0664, 0.2065, 0.2056], ["H", 0.736, 0.6099, 0.8543], ["H", 0.453, 0.1214, 0.8932], ["H", 0.687, 0.5243, 0.9025], ["H", 0.8102, 0.8353, 0.8597]]}, "structure_after_r2scan": {"lattice_angstrom": [[11.0, 0.0, 0.0], [-5.5, 9.526, 0.0], [0.0, 0.0, 28.508]], "sites_fractional": [["Mo", 0.0931, 0.5479, 0.0481], ["S", 0.7587, 0.2142, 0.9942], ["S", 0.7604, 0.2143, 0.1034], ["Mo", 0.2591, 0.8807, 0.0491], ["S", 0.9263, 0.548, 0.9937], ["S", 0.9269, 0.5475, 0.1035], ["Mo", 0.0925, 0.0472, 0.0484], ["S", 0.7595, 0.7131, 0.9936], ["S", 0.76, 0.715, 0.1035], ["Mo", 0.2578, 0.3793, 0.0483], ["S", 0.9259, 0.0468, 0.9931], ["S", 0.9249, 0.0476, 0.1025], ["Mo", 0.4262, 0.7154, 0.049], ["S", 0.0929, 0.3811, 0.9929], ["S", 0.0908, 0.38, 0.1021], ["Mo", 0.426, 0.2143, 0.0489], ["S", 0.093, 0.8804, 0.9939], ["S", 0.0921, 0.8811, 0.1036], ["Mo", 0.5941, 0.5469, 0.0489], ["S", 0.2594, 0.2137, 0.9937], ["S", 0.2583, 0.2136, 0.1035], ["Mo", 0.7588, 0.8805, 0.0481], ["S", 0.4266, 0.5478, 0.9944], ["S", 0.4258, 0.5459, 0.1029], ["Mo", 0.5925, 0.0477, 0.0487], ["S", 0.2604, 0.7154, 0.9938], ["S", 0.2587, 0.7137, 0.1037], ["Mo", 0.76, 0.3811, 0.0486], ["S", 0.4248, 0.0468, 0.9944], ["S", 0.4262, 0.0479, 0.1039], ["Mo", 0.9263, 0.7141, 0.0488], ["S", 0.5927, 0.3806, 0.9939], ["S", 0.5943, 0.3801, 0.1034], ["Mo", 0.9258, 0.2141, 0.0477], ["S", 0.5917, 0.8811, 0.9936], ["S", 0.594, 0.8821, 0.1032], ["O", 0.8296, 0.4412, 0.7328], ["B", 0.714, 0.1303, 0.4657], ["B", 0.0884, 0.5923, 0.8536], ["O", 0.7937, 0.2828, 0.5815], ["O", 0.9717, 0.5263, 0.5693], ["B", 0.4418, 0.4691, 0.4972], ["B", 0.836, 0.7133, 0.3398], ["O", 0.755, 0.3904, 0.8959], ["B", 0.2651, 0.7699, 0.801], ["O", 0.4224, 0.7279, 0.5205], ["O", 0.5752, 0.7722, 0.3702], ["B", 0.9024, 0.5297, 0.3554], ["O", 0.3408, 0.0579, 0.3103], ["O", 0.2039, 0.6911, 0.7609], ["B", 0.5956, 0.3313, 0.6612], ["O", 0.4766, 0.7023, 0.2018], ["O", 0.5745, 0.1502, 0.8985], ["O", 0.5144, 0.6015, 0.4794], ["O", 0.9588, 0.2014, 0.7147], ["O", 0.9724, 0.5781, 0.669], ["O", 0.8256, 0.4048, 0.3781], ["O", 0.9153, 0.9827, 0.6859], ["B", 0.4062, 0.2571, 0.4593], ["O", 0.0952, 0.0647, 0.8172], ["O", 0.5977, 0.0795, 0.4947], ["B", 0.4193, 0.1116, 0.6922], ["B", 0.1944, 0.3781, 0.5306], ["O", 0.8031, 0.4307, 0.8146], ["O", 0.8237, 0.5854, 0.3388], ["O", 0.3806, 0.8985, 0.7958], ["Al", 0.1535, 0.19, 0.3999], ["B", 0.815, 0.1399, 0.8458], ["B", 0.2355, 0.5286, 0.2894], ["B", 0.8631, 0.0376, 0.4384], ["B", 0.2771, 0.1265, 0.3255], ["B", 0.8807, 0.747, 0.7477], ["O", 0.1915, 0.6611, 0.6392], ["B", 0.6485, 0.4837, 0.223], ["O", 0.513, 0.9409, 0.5982], ["B", 0.2695, 0.3465, 0.3235], ["O", 0.8225, 0.3298, 0.2307], ["O", 0.2449, 0.4179, 0.1929], ["B", 0.6304, 0.8334, 0.4123], ["O", 0.4588, 0.9279, 0.3115], ["O", 0.7309, 0.4372, 0.6578], ["Al", 0.4051, 0.8454, 0.5534], ["O", 0.7149, 0.9278, 0.5775], ["B", 0.1032, 0.5843, 0.6728], ["O", 0.8198, 0.1194, 0.2537], ["B", 0.1804, 0.5606, 0.7495], ["O", 0.7239, 0.8443, 0.2208], ["O", 0.1287, 0.3919, 0.4919], ["O", 0.3245, 0.109, 0.6598], ["O", 0.7273, 0.2162, 0.4289], ["O", 0.1549, 0.0588, 0.3558], ["B", 0.8799, 0.2466, 0.2319], ["O", 0.0123, 0.7946, 0.6023], ["O", 0.9961, 0.0445, 0.2099], ["O", 0.713, 0.0946, 0.8122], ["O", 0.0417, 0.5851, 0.3482], ["Al", 0.6269, 0.0285, 0.2864], ["O", 0.0876, 0.4666, 0.8498], ["B", 0.1749, 0.2762, 0.609], ["O", 0.7883, 0.9935, 0.7518], ["B", 0.4453, 0.97, 0.7553], ["B", 0.6948, 0.0298, 0.7698], ["O", 0.3337, 0.4262, 0.5282], ["O", 0.3102, 0.4594, 0.2939], ["O", 0.1244, 0.3185, 0.572], ["O", 0.8986, 0.3583, 0.5091], ["B", 0.1519, 0.4183, 0.8205], ["O", 0.1412, 0.49, 0.253], ["B", 0.711, 0.2517, 0.8917], ["B", 0.8876, 0.0584, 0.7175], ["O", 0.1783, 0.3172, 0.3587], ["O", 0.9837, 0.8727, 0.7657], ["B", 0.8211, 0.2304, 0.6205], ["O", 0.269, 0.2319, 0.6021], ["B", 0.0249, 0.8903, 0.5712], ["O", 0.3733, 0.9806, 0.5212], ["O", 0.7738, 0.6069, 0.2256], ["O", 0.3, 0.2392, 0.4322], ["O", 0.1281, 0.5096, 0.7065], ["O", 0.7277, 0.7283, 0.3234], ["O", 0.2213, 0.7926, 0.5604], ["B", 0.8934, 0.3951, 0.5551], ["O", 0.8049, 0.0825, 0.4724], ["Al", 0.0734, 0.6763, 0.6005], ["O", 0.631, 0.3657, 0.2443], ["O", 0.4983, 0.3338, 0.6317], ["O", 0.5486, 0.8151, 0.4503], ["B", 0.0247, 0.9517, 0.3354], ["B", 0.6995, 0.2967, 0.2561], ["O", 0.4849, 0.3758, 0.485], ["O", 0.9217, 0.1101, 0.843], ["B", 0.493, 0.7141, 0.4845], ["B", 0.6504, 0.9863, 0.603], ["B", 0.6703, 0.81, 0.3342], ["O", 0.2585, 0.6362, 0.3174], ["O", 0.8983, 0.8488, 0.8435], ["B", 0.843, 0.843, 0.674], ["O", 0.3739, 0.0083, 0.7251], ["B", 0.1713, 0.6828, 0.333], ["O", 0.5362, 0.4741, 0.1993], ["Al", 0.4219, 0.5297, 0.1907], ["O", 0.8314, 0.6298, 0.7748], ["O", 0.0045, 0.2866, 0.2074], ["O", 0.6476, 0.1943, 0.2881], ["B", 0.3622, 0.2244, 0.6318], ["B", 0.1339, 0.402, 0.2174], ["B", 0.0015, 0.375, 0.4792], ["O", 0.8272, 0.7381, 0.704], ["O", 0.444, 0.1545, 0.4612], ["B", 0.059, 0.1619, 0.8308], ["O", 0.3255, 0.2609, 0.3124], ["B", 0.8202, 0.4995, 0.7739], ["O", 0.9565, 0.827, 0.3578], ["O", 0.7738, 0.921, 0.4121], ["O", 0.1303, 0.272, 0.6543], ["O", 0.9841, 0.9837, 0.2954], ["O", 0.5553, 0.2224, 0.6925], ["O", 0.9997, 0.1038, 0.4293], ["Al", 0.8505, 0.974, 0.2591], ["B", 0.2345, 0.9114, 0.5394], ["O", 0.9393, 0.3135, 0.6464], ["O", 0.1574, 0.2997, 0.8313], ["O", 0.2096, 0.48, 0.7787], ["O", 0.976, 0.3783, 0.4322], ["O", 0.7343, 0.0942, 0.6337], ["B", 0.3435, 0.9347, 0.3194], ["O", 0.7806, 0.8082, 0.6315], ["B", 0.0132, 0.267, 0.6723], ["B", 0.5926, 0.8193, 0.2156], ["O", 0.2099, 0.7186, 0.8439], ["O", 0.2163, 0.8228, 0.3343], ["B", 0.8425, 0.4836, 0.6872], ["O", 0.9737, 0.595, 0.8684], ["O", 0.9297, 0.9355, 0.5662], ["O", 0.5772, 0.9966, 0.7446], ["O", 0.1408, 0.9541, 0.5395], ["O", 0.8076, 0.2085, 0.8838], ["O", 0.5633, 0.931, 0.2278], ["B", 0.9933, 0.928, 0.8088], ["O", 0.7496, 0.5835, 0.8648], ["B", 0.8459, 0.3339, 0.4132], ["B", 0.8287, 0.4919, 0.8604], ["O", 0.708, 0.9267, 0.307], ["B", 0.8101, 0.8916, 0.5923], ["B", 0.4766, 0.0827, 0.4906], ["H", 0.463, 0.8924, 0.225], ["H", 0.7631, 0.6847, 0.2149], ["H", 0.0827, 0.0589, 0.2235], ["H", 0.0139, 0.1384, 0.2], ["H", 0.8087, 0.6828, 0.8541], ["H", 0.5135, 0.189, 0.9005], ["H", 0.7265, 0.5836, 0.8975], ["H", 0.8989, 0.9087, 0.8684]]}, "definitions": "The barrier for holes is the channel's valence edge less the insulator's, and that for electrons is the insulator's conduction edge less the channel's. By our own rule, the glass's valence edge passes over one filled level for every 20 anions, which in oxides usually puts it 0.2 to 0.7 eV under the highest, and with nitrogen can put it further. Its conduction edge passes over up to as many empty levels that are spread over fewer than ten atoms.", "run_times": ["r²SCAN and HSE06 on the channel in our DFT code, 2 runs (3 to 12 atoms): 8 to 30 s each on 16 vCPUs (AMD EPYC, Intel Xeon).", "melt, quench and vibrations of the glass with PET-MAD, 6 runs (130 atoms): 1,109 to 1,446 s each on 4 vCPUs (Intel Xeon).", "r²SCAN relaxation of the glass in our DFT code, 6 runs (130 atoms): 233 to 2,054 s each on 16 vCPUs (AMD EPYC, Intel Xeon).", "levels of the glass in our DFT code, once with HSE06 and twice with dielectric-dependent PBE0, 6 runs (130 atoms): 219 to 491 s each on 16 vCPUs (AMD EPYC, Intel Xeon).", "melt and quench of the film with PET-MAD, 16 runs (157 atoms): 1,131 to 3,409 s each on 4 vCPUs (AMD EPYC, Intel Xeon).", "relaxation of the sheet on the film with PET-MAD and D3, 16 runs (193 atoms): 556 to 1,298 s each on 4 vCPUs (AMD EPYC).", "r²SCAN+rVV10 relaxation of the stack in our DFT code, 16 runs (193 atoms): 62 to 158 s each on 16 vCPUs (AMD EPYC, Intel Xeon)."]}